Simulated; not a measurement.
{"formula": "La5Zn4Ge", "space_group": "P4/mmm", "property": "plasma frequency and Fermi velocity", "method": {"name": "r²SCAN", "program": "The DFT code and BoltzTraP2 26.3.1", "known_error": "In our tests on 28 metals, its plasma frequencies missed the measured ones by 13% in the median and were mostly too high, most of all in the magnets Fe and FeSn, at 1.7 and 2.6 times the measured."}, "notes": ["BoltzTraP2 interpolated the bands from 1296 irreducible k-points. The sums over the Fermi surface are at 300 K, without spin–orbit coupling. The plasma frequency is Drude's, unscreened. All electrons are taken to have one mean free path λ, which isn't calculated. Correlations that make electrons heavier are left out."], "structure": {"cell": {"a": 3.828, "c": 18.171}, "sites": [["La", "1a", 0, 0, 0], ["La", "2g", 0, 0, 0.202], ["La", "2g", 0, 0, 0.4108], ["Zn", "2h", 0.5, 0.5, 0.1028], ["Zn", "2h", 0.5, 0.5, 0.2992], ["Ge", "1d", 0.5, 0.5, 0.5]], "relaxed_in": "r²SCAN", "starting_structure": "a calculated one from the Alexandria database"}, "values": {"plasma_frequency_eV": 2.75, "rms_fermi_velocity_1e5_m_per_s": 2.86, "resistivity_times_mean_free_path_1e-16_ohm_m2": 22.3, "lowest_plasma_frequency_eV": 1.95, "highest_plasma_frequency_eV": 3.07, "resistivity_times_mean_free_path_along_best_axis_1e-16_ohm_m2": 18.6, "resistivity_times_mean_free_path_along_worst_axis_1e-16_ohm_m2": 37.1}, "ground_state": {"method": "r²SCAN", "program": "dft", "energy_above_hull_meV_per_atom": 72, "magnetic_order": "none"}, "notes_on_the_results": {"notes": ["The plasma frequency is 3.07 eV in the ab plane and 1.95 along c, with a root mean square of 2.75. On their own k-mesh, these sums have 0.94 states per eV and atom at the Fermi level.", "The resistivity times λ is 18.6 × 10⁻¹⁶ Ω m² in the ab plane and 37.1 along c, with a harmonic mean of 22.3."]}, "run_times": {"this_property": ["r²SCAN single point with band energies (10 atoms, 200 k-points, bands at 44 k-points): 33 s on 4 vCPUs (Intel Xeon).", "r²SCAN single point with band energies, 8 runs (10 atoms, 200 k-points): from 14 s (bands at 98 k-points) to 69 s (bands at 1,296 k-points) on 16 vCPUs (Intel Xeon), summing to 5.6 min.", "BoltzTraP2, band interpolation and Boltzmann transport, 5 runs (10 atoms, 10 bands): from 3 s (44 irreducible k-points) to 15 s (1,296 irreducible k-points) on 4 vCPUs, summing to 33 s.", "Together these used 93 vCPU-minutes."]}}